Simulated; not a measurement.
{"formula": "YN", "space_group": "Fm-3m", "property": "relaxed structure and ground state", "method": {"name": "BEEF-vdW", "program": "VASP 6.6.1", "in_general": "The crystal is relaxed with density functional theory in VASP, a plane-wave PAW code, using BEEF-vdW, a nonlocal van der Waals functional that was trained on molecules, solids and surfaces, with spin. DFT starts from a learned potential's guess (PET-MAD or PET-OMat) where that lies near the starting structure, and from the starting structure too where the guess goes far. A few collinear magnetic orders are tried wherever a moment survives, and the relaxation keeps the starting symmetry unless such an order lowers it. All this is at 0 K, for perfectly ordered crystals, without zero-point energy, spin–orbit coupling or a Hubbard U. VASP gives the energies, forces and stresses, and our own optimiser moves the atoms and the cell, with the stress corrected for the finite cutoff."}, "structure": {"cell": {"a": 4.913}, "sites": [["Y", "4a", 0, 0, 0], ["N", "4b", 0.5, 0.5, 0.5]], "relaxed_in": "BEEF-vdW", "starting_structure": "a measured one from the Crystallography Open Database", "before_relaxation": {"space_group": "Fm-3m", "cell": {"a": 4.894}, "sites": [["Y", "4a", 0, 0, 0], ["N", "4b", 0.5, 0.5, 0.5]]}}, "values": {"volume_Å3_per_atom": 14.82, "density_g_per_cm3": 5.76, "formation_energy_eV_per_atom": -1.693, "band_gap_eV": 0.3, "least_direct_gap_eV": 0.7, "magnetic_order": "none"}, "measured": ["Measured at an unlisted temperature: a = 4.894 Å (High Temperatures-High Pressures 22, 453, 1990; COD 1538753). The relaxed volume is 1.2% larger."], "notes_on_the_results": {"notes": ["Relaxed YN: space group Fm-3m, 2 atoms in the primitive cell, 14.82 Å³ per atom, 5.76 g/cm³", "Neighbours: Y has 6 N at 2.46 Å and 12 Y at 3.47 Å [YN₆ octahedron]. N has 6 Y at 2.46 Å.", "Formation energy: −1.693 eV per atom, from hcp Y (space group P6_3/mmc) and N₂ molecules.", "Magnetism: no moments survive from a start with parallel spins.", "Band gap (BEEF-vdW): 0.30 eV, indirect, from Γ to X. The least direct gap is 0.70 eV, at X."]}, "run_times": {"this_calculation": ["VASP, BEEF-vdW single point, 3 runs (2 atoms): from 13 s (9×9×9 k-mesh) to 25 s (12×12×12 k-mesh) on 16 vCPUs, summing to 53 s.", "The learned potential PET-OMat, finite-difference Hessian to precondition DFT's relaxation (2 atoms): 7 s on 4 vCPUs (AMD EPYC).", "VASP, BEEF-vdW relaxation (2 atoms, 7×7×7 k-mesh, 3 steps): 23 s on 16 vCPUs (AMD EPYC).", "VASP, BEEF-vdW single point with band energies (2 atoms, 9×9×9 k-mesh, bands at 146 k-points): 58 s on 16 vCPUs (AMD EPYC).", "Together these used 36 vCPU-minutes."]}}